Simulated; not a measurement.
{"formula": "SrCaMgSbAs", "space_group": "Cmc2_1", "property": "spin–orbit splittings at the band edges", "method": {"name": "r²SCAN with spin–orbit coupling", "program": "dft", "known_error": "In our tests on 11 semiconductors with no atom heavier than tellurium, r²SCAN's split-off energies were typically 5% under the measured ones (in Carrier and Wei, arXiv:cond-mat/0403409), while its gaps are usually too narrow, and its spin splittings have had only one test against measurement (Sakano et al., arXiv:1205.3005)."}, "notes": ["The bands, and so the gap, were made self-consistent with spin–orbit coupling, with no atom moved.", "Coordinates of k are in the reciprocal axes of the conventional cell.", "The remaining notes are on the crystal's structure and ground state.", "Without spin–orbit coupling, a narrow gap in r²SCAN+rVV10 of a compound of Sb, Te, Hg or Tl can be too wide as well as too narrow."], "values": {"r²SCAN_gap_without_the_coupling_eV": 1.0, "r²SCAN_gap_with_the_coupling_eV": 0.91, "valence_top_at": "near k = (0.02, 0.02, 0)", "conduction_bottom_at": "zone-boundary point k = (0, 1, 0)", "valence_split_off_energy_eV": 0.45, "valence_spin_splitting_meV": 25, "valence_spin_splitting_coefficient_α_eV_Å": 0.48, "conduction_spin_splitting_meV": 0, "conduction_spin_splitting_coefficient_α_eV_Å": "under 0.05"}, "structure": {"cell": {"a": 4.539, "b": 17.746, "c": 7.073}, "sites": [["Sr", "4a", 0, 0.1913, 0], ["Ca", "4a", 0, 0.0207, 0.2808], ["Mg", "4a", 0, 0.4074, 0.1216], ["Sb", "4a", 0, 0.1713, 0.5107], ["As", "4a", 0, 0.4444, 0.4954]], "relaxed_in": "r²SCAN+rVV10", "starting_structure": "a calculated one from the Open Quantum Materials Database"}, "ground_state": {"method": "r²SCAN+rVV10", "program": "dft", "energy_above_hull_meV_per_atom": 0, "magnetic_order": "none"}, "notes_on_the_results": {"notes": ["Without the coupling, the valence edge at Γ has three levels within 295 meV. With it, the second pair of levels there lies 166 meV lower than the first, and the third 579 meV lower. That fits one threefold level which the crystal field has split, with a split-off energy of 452 meV, though the levels' orbitals weren't examined.", "Without the coupling, the conduction edge isn't a threefold level that lies clear of the other bands, so it gets no split-off energy.", "Spins at the valence edge: the band's two branches lie 25 meV apart. The edge lies 0.030 Å⁻¹ from Γ, where time reversal makes them meet, and 7.0 meV higher than the band there. Near Γ they part by 2αk, with a linear coefficient α of 0.48 eV Å along [1 0 0] and next to nothing across it. The spins keep mostly to one axis, along [0 1 0]. Their component along it makes up 100% of their squared length, with each direction of k weighted by its splitting squared. Rashba's pattern makes up 53% of the spins' squared length, with the same weights.", "Spins at the conduction edge: the band's two branches lie within 1 meV of each other. Near the zone-boundary point k = (0, 1, 0) they have no splitting that is linear in k, or one with a coefficient under 0.05 eV Å. The fit gives about 0.033, which is too small to be resolved here."]}, "run_times": {"this_property": ["r²SCAN single point, 2 runs (10 atoms): 13 s (36 k-points) and 21 s (160 k-points) on 4 vCPUs (AMD EPYC).", "r²SCAN single point with band energies, 4 runs (10 atoms, 36 k-points): from 10 s (bands at 8 k-points) to 25 s (bands at 62 k-points) on 4 vCPUs (AMD EPYC), summing to 58 s.", "r²SCAN+SOC single point with band energies (10 atoms, 36 k-points, with a search for the band edges over many further k-points): 83 s on 16 vCPUs (AMD EPYC).", "Together these used 28 vCPU-minutes."]}}